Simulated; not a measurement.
{"formula": "Ni2RhS4", "space_group": "P-1", "property": "relaxed structure and formation energy", "method": {"name": "r²SCAN", "program": "dft", "known_error": "On magnetic metals in our tests, it missed measured formation enthalpies by 0.08 eV per atom and volumes by 2% on average. Its competing phases and elements may have used any of our builds. Put on one zero, their energies agreed within 0.13 meV per atom in nine of ten, but about one magnetic run in fifty ended in another state."}, "notes": ["A learned potential took the relaxation's first steps, and DFT finished it. No distortion of lower symmetry was looked for, except any that an order of spins or orbitals brings, so the crystal may be unstable against one.", "The hull is built from a list of measured and predicted phases of these elements, in the same method. Most of those were relaxed by a learned potential and then loosely by DFT, which in a few left the potential's cell as it was.", "In our tests the cohesive energies of 22 transition metals missed by 0.4 eV per atom on average, and a compound carries its elements' errors in proportion.", "The states at the Fermi level are averaged over about 0.1 eV.", "A label such as S1 counts that element's sites, in the structure's order.", "The formation energy is relative to ferromagnetic fcc Ni, fcc Rh and orthorhombic S₈.", "Without a U, r²SCAN can turn an insulating sulfide or selenide with moments into a metal, as r²SCAN did GaV₄S₈ in our tests, though most such metals had no gap in HSE06 either."], "caution": "Some of these results are doubtful; see the notes after them.", "structure": {"cell": {"a": 3.651, "b": 5.712, "c": 5.793, "alpha": 64.9, "beta": 78.21, "gamma": 84.89}, "sites": [["Ni", "2i", 0.3489, 0.3109, 0.4473], ["Rh", "1a", 0, 0, 0], ["S", "2i", 0.1029, 0.4537, 0.7461], ["S", "2i", 0.415, 0.0377, 0.2531]], "relaxed_in": "r²SCAN", "before_relaxation": {"source": "a calculated one from the Alexandria database", "space_group": "P-1", "cell": {"a": 3.703, "b": 5.706, "c": 5.736, "alpha": 65.4, "beta": 77.96, "gamma": 85.21}, "sites": [["Ni", "2i", 0.3645, 0.3207, 0.4395], ["Rh", "1a", 0, 0, 0], ["S", "2i", 0.0919, 0.4553, 0.7495], ["S", "2i", 0.4147, 0.0357, 0.256]]}}, "values": {"formation_energy_eV_per_atom": -0.495, "energy_above_hull_meV_per_atom": 44, "cohesive_energy_eV_per_atom": 4.29, "band_gap_eV": 0.0, "states_at_fermi_level_per_eV_per_atom": 0.3, "unenhanced_sommerfeld_coefficient_mJ_per_K2_per_mol_of_atoms": 0.71, "density_g_per_cm3": 5.4, "volume_Å3_per_atom": 15.3, "magnetic_order": "antiferromagnetic", "kind_of_order_is_decided_in_this_method": true, "net_moment_μB_per_formula_unit": 0.0, "dimensions_of_bonding": 3, "is_polar": false, "nearest_neighbours_Å": {"Ni–S": 2.21, "Rh–S": 2.38}, "neighbours": {"Ni": "5 S at 2.21 to 2.31 Å [NiS₅ square pyramid]", "Rh": "6 S (2 at 2.38 and 4 at 2.39 Å) [RhS₆ octahedron, angles 80 to 100°]", "S1": "3 Ni (2 at 2.21 and 1 at 2.31 Å) and 1 Rh at 2.39 Å", "S2": "2 Ni at 2.25 and 2.26 Å and 2 Rh at 2.38 and 2.39 Å"}, "shortest_distances_of_other_pairs_Å": {"Ni–Ni": 2.84, "Ni–Rh": 2.99, "Rh–Rh": 3.65}, "lowest_mixture_of_other_formulas": [{"formula": "Ni3Rh3S8", "space_group": "R-3m", "share_of_atoms": 0.667, "formation_energy_eV_per_atom": -0.564, "structure_is_from": "Alexandria"}, {"formula": "Ni3S4", "space_group": "Fd-3m", "share_of_atoms": 0.333, "formation_energy_eV_per_atom": -0.484, "structure_is_from": "the Materials Project"}], "energy_above_that_mixture_meV_per_atom": 42}, "notes_on_the_results": {"notes": ["Through its 5 S, Ni shares edges with 3 Ni and 1 Rh, and corners with 2 Ni (Ni–S–Ni 108°) and 5 Rh. Through its 6 S, Rh shares edges with 2 Ni and 2 Rh, and corners with 10 Ni.", "The crystal lies 44 meV per atom above another structure of this formula, one from the Materials Project in space group Imma. That structure has a formation energy of −0.539 eV per atom and 15.5 Å³ per atom, and is listed with 14 atoms in its primitive cell. On its own mesh of k-points, that structure's gap is zero in r²SCAN (a full calculation may find another magnetic order, and a gap that differs by about 1 eV).", "DFT often gives a metal weak moments that the real one lacks, so this one's may not be real.", "It has no gap, as the valence and conduction bands overlap, by at least 0.49 eV."]}, "run_times": {"relaxation_and_ground_state": ["The learned potential PET-OMat, first guess at the structure, which DFT may not use (7 atoms): 6 s on 4 vCPUs (Intel Xeon).", "r²SCAN single point (7 atoms, 96 k-points, spin-polarised): 12 s on 4 vCPUs (AMD EPYC).", "r²SCAN single point, 26 runs: from 6 s (7 atoms, 480 k-points, light settings) to 40 s (14 atoms, 240 k-points, spin-polarised, light settings) on 16 vCPUs, summing to 7.8 min.", "r²SCAN relaxation, 2 runs: 13 s (7 atoms, 360 k-points, 7 steps) and 25 s (14 atoms, 210 k-points, spin-polarised, 6 steps) on 16 vCPUs (AMD EPYC).", "r²SCAN single point with band energies, 3 runs (14 atoms, 480 k-points, spin-polarised): from 32 s (bands at 37 k-points) to 66 s (bands at 574 k-points) on 16 vCPUs (AMD EPYC), summing to 2.2 min.", "Together these used 2.9 vCPU-hours."]}}